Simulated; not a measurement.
{"formula": "La2Ir4InSi3", "space_group": "P-4m2", "property": "optical response and colour of a metal", "method": {"name": "r²SCAN", "program": "dft", "known_error": "In our tests on 21 metals, its reflectance near 633 nm missed the measured one by 4 percentage points in the median, but by 19 to 28 in copper, TiN and AuAl₂, and in an earlier test by 38 in VN."}, "notes": ["The spectrum is that of independent particles, without local fields or spin–orbit coupling. The free electrons' damping isn't calculated, but taken as 0.1 eV. The transitions between bands are smeared by 0.1 eV, and their lifetimes, which would smooth peaks and dips, are left out.", "A reflectance is a flat surface's at normal incidence, and the colour is that of its mirror reflection in daylight. They and ε are means over polarisations. The film is free-standing and has that mean ε, and the sunlight is AM1.5G. The sphere is far smaller than the wavelength, and a value for a range is a mean over photon energy. The dip is the lowest clear local minimum from 390 to 750 nm, and its place is only rough.", "r²SCAN misplaces the f levels of La, so the transitions from or to them are unreliable.", "The lowest plasmon is taken as the first energy at which ε₁ rises through zero with an ε₂ under 2, or under 5 if that zero is sharp. The strongest peak of energy loss can lie far higher. Over 8 eV ε₁ often grazes zero, so the plasmon can be many eV wide, and another zero could have counted. Its energy hasn't been tested against measurement."], "values": {"unscreened_plasma_energy_of_free_electrons_eV": 3.84, "least_unscreened_plasma_energy_over_polarisations_eV": 3.06, "polarisation_of_plasmon_and_onset": "across c", "lowest_plasmon_eV": 16.06, "interband_onset_eV": null, "reflectance_percent": {"450 nm": 43, "550 nm": 50, "633 nm": 49, "650 nm": 50}, "permittivity_at_633_nm": {"ε1": 2.8, "ε2": 16}, "dip_in_reflectance": {"wavelength_nm": 440, "reflectance_percent": 42}, "interband_ε2": {"0.5 eV": 35, "0.75 eV": 35, "1 eV": 34, "1.25 eV": 27, "1.5 eV": 22, "2 eV": 16, "3 eV": 14, "5 eV": 9.0}, "colour_CIELAB": {"L*": 76, "a*": -4, "b*": 4, "C*": 6}, "sunlight_absorbed_by_an_opaque_piece_percent": 46, "daylight_through_a_10_nm_film_percent": 26, "width_of_hyperbolic_range_eV": 0.0, "absorption_of_a_small_sphere_in_water_um2_per_um3": {"400 to 700 nm": 15, "700 to 1350 nm": 5.5}, "mean_interband_ε2_from_800_to_2500_nm": 31}, "structure": {"cell": {"a": 4.225, "c": 10.384}, "sites": [["La", "2g", 0, 0.5, 0.2474], ["Ir", "1a", 0, 0, 0], ["Ir", "1b", 0.5, 0.5, 0], ["Ir", "2g", 0, 0.5, 0.65], ["In", "1c", 0.5, 0.5, 0.5], ["Si", "1d", 0, 0, 0.5], ["Si", "2g", 0, 0.5, 0.8793]], "relaxed_in": "r²SCAN", "starting_structure": "a guess, made by putting other elements into a known structure and scaling its cell"}, "ground_state": {"method": "r²SCAN", "program": "dft", "energy_above_hull_meV_per_atom": 75, "magnetic_order": "none"}, "notes_on_the_results": {"notes": ["The free electrons' plasma energy is 3.84 eV (4.2 across c and 3.1 along c). The plasmon is given for light polarised across c, where the crystal conducts best. That polarisation's ε₁ first rises through zero at 1.06 eV, but with an ε₂ of 18 that is too damped to count as a plasmon. The lowest zero that is sharp, or has little loss, is the plasmon at 16.06 eV.", "Up to 8 eV, the mean ε₂ of the transitions between bands has a local peak of 39 at 0.8 eV. For light polarised across c, the ε₂ of the transitions between bands is already over 1 at 0.3 eV, the lowest energy that is looked at, so no onset is given. A clear window, in which it stays under 1 just above the plasmon, is looked for only where the plasmon lies under 5 eV.", "At 633 nm, by axis, ε is 5.7 + 17i across c and −3.0 + 14i along c. Depending on the polarisation, it reflects 47% across c and 53% along c, a contrast of 6 points.", "The absorption of a small sphere of it in water has no strong, clear peak between 0.5 and 5 eV, but rises to 43 μm² per μm³ by 5 eV. The sphere's plasmon needs ε₁ near −3.5 and a small ε₂.", "From 1.07 eV to 2.20 eV, ε₁ is negative for one polarisation and positive for another, and that is the widest of several such stretches. But to count as hyperbolic it has to be larger in size than ε₂ in both, and no such range is 0.05 eV wide. Within that stretch it comes nearest at 1.55 eV, where ε is 8.1 + 19i across c and −12 + 27i along c."]}, "run_times": {"this_property": ["r²SCAN single point with independent-particle optics (10 atoms, 300 k-points, 75-point k-mesh for the optics, 160 bands, k·p interpolation between the k-points): 87 s on 4 vCPUs (AMD EPYC)."]}}